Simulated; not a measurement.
{"formula": "Cu3Mg2SbO6", "space_group": "R-3c", "property": "Bader charges", "method": {"name": "r²SCAN, with Bader's analysis of the density", "program": "our DFT code", "known_error": "In our tests on over 100 crystals, our DFT code's and VASP's mean charges of an element differed by 0.01 e in the median, and by about 0.3 e at most, in perchlorates, where our DFT code's match a calculation with all the electrons."}, "notes": ["A Bader charge is not an oxidation state: in a salt it's usually smaller, and in an alloy it also counts how the atoms share the space.", "Our own script averages the atoms' charges, and gives any maximum of the density on a bond between two like atoms of a non-metal or metalloid to those atoms.", "The values leave out spin–orbit coupling.", "The remaining notes are on the crystal's structure and ground state.", "r²SCAN puts Cu's and Ag's filled d levels too high, so such a compound's gap is typically 0.8 to 1.5 eV too narrow, and can close."], "structure": {"cell": {"a": 5.351, "c": 34.383}, "sites": [["Cu", "18e", 0.3482, 0, 0.25], ["Mg", "12c", 0, 0, 0.1671], ["Sb", "6b", 0, 0, 0], ["O", "36f", 0.0012, 0.3203, 0.5299]], "relaxed_in": "r²SCAN", "starting_structure": "a calculated one from the Open Quantum Materials Database"}, "values": {"mean_charges_e": {"Cu": 0.58, "Mg": 1.76, "Sb": 3.01, "O": -1.38}, "mean_basin_volumes_Å3": {"Cu": 15.3, "Mg": 4.6, "Sb": 9.0, "O": 13.0}}, "ground_state": {"method": "r²SCAN", "program": "our DFT code", "energy_above_hull_meV_per_atom": 0, "magnetic_order": "none"}, "run_times": {"this_property": ["Our DFT code, r²SCAN single point with Bader charges (24 atoms, 196 k-points): 8 s on 16 vCPUs (AMD EPYC)."]}}